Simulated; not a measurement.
{"formula": "LaScPd2", "space_group": "R-3m", "property": "Bader charges", "method": {"name": "r²SCAN, with Bader's analysis of the density", "program": "our DFT code", "known_error": "In our tests on over 100 crystals, our DFT code's and VASP's mean charges of an element differed by 0.01 e in the median, and by about 0.3 e at most, in perchlorates, where our DFT code's match a calculation with all the electrons."}, "notes": ["A Bader charge is not an oxidation state: in a salt it's usually smaller, and in an alloy it also counts how the atoms share the space.", "Our own script averages the atoms' charges, and gives any maximum of the density on a bond between two like atoms of a non-metal or metalloid to those atoms.", "Electrons between the atoms, as in an electride, count as an atom's unless the density has a maximum there."], "structure": {"cell": {"a": 4.596, "c": 14.84}, "sites": [["La", "3a", 0, 0, 0], ["Sc", "3b", 0, 0, 0.5], ["Pd", "6c", 0, 0, 0.2146]], "relaxed_in": "r²SCAN", "starting_structure": "a calculated one from the Alexandria database"}, "values": {"mean_charges_e": {"La": 1.45, "Sc": 1.49, "Pd": -1.47}, "mean_basin_volumes_Å3": {"La": 23.0, "Sc": 12.6, "Pd": 27.4}}, "ground_state": {"method": "r²SCAN", "program": "our DFT code", "energy_above_hull_meV_per_atom": 79, "magnetic_order": "none"}, "run_times": {"this_property": ["Our DFT code, r²SCAN single point with Bader charges (4 atoms, 2,560 k-points): 22 s on 4 vCPUs (Intel Xeon)."]}}